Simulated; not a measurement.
{"formula": "Ba2Pd6BiP", "space_group": "Pmmn", "property": "electric field gradients and quadrupole couplings", "method": {"name": "r²SCAN", "program": "dft", "known_error": "In our tests on 74 crystals, 83 quadrupole couplings of various elements lay typically 10% from the measured ones, and within 25% four times in five, though small ones can be far off."}, "notes": ["The gradients are for atoms at rest. Vzz is the tensor's principal value of largest size. A coupling is the size of eQVzz/h, for the isotope's tabulated quadrupole moment Q (Stone, IAEA, INDC(NDS)-0833, 2021, and for Bi arXiv:2503.19488). A site's number counts its element's sites in the structure's order. The gradients are calculated with harder PAW data than usual, which can change the gradients at elements other than Bi by about a tenth.", "Spin–orbit coupling is left out, which can move the gradients at and beside Bi. In our tests it moved some heavy elements' by next to nothing, and Bi's in Bi₂Se₃ by over half."], "caution": "Some of these results are doubtful; see the notes after them.", "values": {"sites": {"Ba": {"Vzz_1e21_V_per_m2": 3.6, "asymmetry": 0.14, "isotope": "137Ba", "quadrupole_coupling_size_MHz": 20.5, "highest_NQR_line_MHz": 10.3}, "Pd1": {"Vzz_1e21_V_per_m2": null}, "Pd2": {"Vzz_1e21_V_per_m2": null}, "Pd3": {"Vzz_1e21_V_per_m2": null}, "Bi": {"Vzz_1e21_V_per_m2": 16.2, "asymmetry": 0.84, "Vzz_axis": "along b", "isotope": "209Bi", "quadrupole_coupling_size_MHz": 165, "highest_NQR_line_MHz": 25.8}, "P": {"Vzz_1e21_V_per_m2": 1.65, "asymmetry": 0.29}}}, "structure": {"origin_choice": 2, "cell": {"a": 6.749, "b": 9.094, "c": 7.357}, "sites": [["Ba", "4e", 0.25, 0.5243, 0.2158], ["Pd", "4e", 0.25, 0.5018, 0.6576], ["Pd", "4f", 0.0465, 0.25, 0.5179], ["Pd", "4f", 0.5438, 0.25, 0.119], ["Bi", "2a", 0.25, 0.25, 0.8613], ["P", "2b", 0.25, 0.75, 0.6271]], "relaxed_in": "r²SCAN", "starting_structure": "a calculated one from the Alexandria database"}, "ground_state": {"method": "r²SCAN", "program": "dft", "energy_above_hull_meV_per_atom": 32, "magnetic_order": "none"}, "notes_on_the_results": {"notes": ["In 10²¹ V/m², Vzz comes out as −5.07 (asymmetry 0.91) at Pd1, −5.69 (asymmetry 0.52) at Pd2 and −8.47 (asymmetry 0.48) at Pd3. That isn't given as a value, since it's what is left of large parts that cancel, on which our codes have disagreed.", "By Löwdin's projections, Bi's p orbital along the axis of Vzz holds 1.13 electrons, and the two across it 1.21 each on average. These counts move charge from anions to cations, so they compare only between sites with like neighbours, and to about 0.03 electron. In our tests an imbalance of under 0.2 electron followed the gradient poorly.", "At Ba and P, a coarser mesh of k-points may change the gradient by up to a quarter, or by 0.04 × 10²¹ V/m² where it is small.", "Where the asymmetry is near 1, Vzz's sign and axis say little."]}, "run_times": {"this_property": ["r²SCAN single point with electric field gradients, 2 runs (20 atoms, 800 eV cutoff): 82 s (420 k-points) and 88 s (200 k-points) on 16 vCPUs.", "r²SCAN single point (20 atoms, 200 k-points): 27 s on 16 vCPUs (AMD EPYC).", "Together these used 53 vCPU-minutes."]}}